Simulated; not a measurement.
{"formula": "ScGa7N8", "space_group": "Cm", "property": "lattice thermal conductivity", "of": {"temperature_K": 300}, "method": {"name": "the phonons' Boltzmann equation with three-phonon, four-phonon and isotope scattering, and wave-like tunnelling between branches, on forces from r²SCAN", "program": "The DFT code, phono3py 4.13 and FourPhonon 1.3, with our own scripts for the force constants", "known_error": "In our test of r²SCAN near 300 K on 44 crystals that are bonded in three dimensions, it lay typically 13% above single crystals' measured values and 50% above polycrystals', and one in ten was off by a factor of 2."}, "notes": ["The conductivity is the ordered model's. Scattering by disorder is left out, so the disordered alloy's may be several times lower, above all where it mixes unlike masses.", "The conductivity is a mean over directions, for the perfect lattice as it is at 0 K, whether or not that survives to this temperature.", "The force constants were fitted to the forces in 142 randomly displaced supercells, with Born charges found by perturbation theory with r²SCAN.", "The strongest bonds set the cubic forces' share, which says little of a loosely held atom.", "The carriers' medians are weighted by the heat that each mode carries, and that of the free path needn't be the product of the other two. These medians follow whichever modes still carry the heat, so more scattering can raise them.", "Branches are counted from the lowest at each wavevector.", "The phonons' mesh has 490 wavevectors, and a listed mode's share of the heat is that of all its equivalent wavevectors together. The modes nearest Γ also stand for the longer waves that the mesh misses, so their shares, and those of the lowest frequencies, depend on the mesh.", "The grains' walls are taken to scatter every phonon.", "This cell is nearly made up of copies of a smaller one, whose branches it folds together, so tunnelling's share isn't settled. In our test, on structures that a learned potential relaxed and with its forces, practically pure MgO, Si and AlN in cells of 16 to 64 atoms got 11 to 25% less conductivity than in their own cells, and up to 22% of it counted as tunnelling, against under 1%.", "Wavevectors q are in the reciprocal axes of the conventional cell.", "The remaining notes are on the crystal's structure and ground state.", "The gap in r²SCAN is typically 20 to 30% too narrow, by our tests."], "structure": {"cell": {"a": 10.434, "b": 6.445, "c": 7.64, "beta": 133}, "sites": [["Sc", "2a", 0, 0, 0], ["Ga", "2a", 0.0884, 0, 0.6671], ["Ga", "2a", 0.504, 0, 0.0043], ["Ga", "2a", 0.5812, 0, 0.6645], ["Ga", "4b", 0.2518, 0.2526, 0.5012], ["Ga", "4b", 0.338, 0.248, 0.1709], ["N", "2a", 0.1984, 0, 0.9997], ["N", "2a", 0.2771, 0, 0.6679], ["N", "2a", 0.6937, 0, 0.0023], ["N", "2a", 0.7623, 0, 0.6538], ["N", "4b", 0.027, 0.2599, 0.1763], ["N", "4b", 0.4406, 0.2518, 0.5021]], "relaxed_in": "r²SCAN", "starting_structure": "an ordered model of a disordered alloy, made by putting other elements into a structure from the Materials Project or the Crystallography Open Database and relaxing it with the learned potential PET-OMat"}, "values": {"conductivity_W_per_m_K": 90, "conductivity_by_axis_W_per_m_K": {"a": 86, "b": 92, "c": 90}, "isotopically_pure_conductivity_W_per_m_K": 98, "conductivity_in_100_nm_grains_W_per_m_K": 29, "lattice_thermal_diffusivity_mm2_per_s": 36, "isochoric_heat_capacity_MJ_per_m3_K": 2.51, "heat_carriers": {"median_free_path_nm": 320, "median_speed_km_per_s": 3.7, "median_lifetime_ps": 71, "percent_of_heat_capacity_that_carries_half_the_heat": 1.4}, "frequency_below_which_heat_is_carried_cm-1": {"50%": 91, "90%": 195}, "percent_of_heat_by_frequency_cm-1": {"0 to 50": 16, "50 to 75": 21, "75 to 100": 17, "100 to 125": 14, "125 to 150": 7, "150 to 175": 7, "175 to 200": 8, "200 to 225": 5, "over 225": 4}, "percent_of_heat_by_branch": {"1": 24, "2": 25, "3": 23, "4": 3, "5": 1, "6": 1, "7 to 48": 22}, "modes_that_carry_the_most_heat": [{"branch": 3, "at": "q = (1/5, 1/7, −1/7)", "equivalent_wavevectors": 4, "frequency_cm-1": 73, "speed_km_per_s": 7.1, "lifetime_ps": 150, "percent_of_heat": 2.3}, {"branch": 3, "at": "q = (0, 1/7, 0)", "equivalent_wavevectors": 2, "frequency_cm-1": 55, "speed_km_per_s": 7.3, "lifetime_ps": 220, "percent_of_heat": 2.2}, {"branch": 3, "at": "q = (0, 0, 1/7)", "equivalent_wavevectors": 2, "frequency_cm-1": 65, "speed_km_per_s": 7.4, "lifetime_ps": 190, "percent_of_heat": 2.1}, {"branch": 3, "at": "q = (1/5, 0, −1/7)", "equivalent_wavevectors": 2, "frequency_cm-1": 52, "speed_km_per_s": 7.6, "lifetime_ps": 210, "percent_of_heat": 1.9}, {"branch": 3, "at": "q = (0, 1/7, 1/7)", "equivalent_wavevectors": 4, "frequency_cm-1": 83, "speed_km_per_s": 7.0, "lifetime_ps": 120, "percent_of_heat": 1.8}, {"branch": 3, "at": "q = (1/5, 1/7, 0)", "equivalent_wavevectors": 4, "frequency_cm-1": 83, "speed_km_per_s": 7.2, "lifetime_ps": 110, "percent_of_heat": 1.8}, {"branch": 3, "at": "q = (1/5, 0, 0)", "equivalent_wavevectors": 2, "frequency_cm-1": 62, "speed_km_per_s": 7.0, "lifetime_ps": 180, "percent_of_heat": 1.7}, {"branch": 2, "at": "q = (0, 1/7, 0)", "equivalent_wavevectors": 2, "frequency_cm-1": 30, "speed_km_per_s": 4.1, "lifetime_ps": 510, "percent_of_heat": 1.6}], "heat_capacity_weighted_anharmonic_linewidth_percent_of_frequency": 0.29, "cubic_forces_at_classical_thermal_displacements_percent_of_harmonic": 14, "four_phonon_percent_of_heat_carrying_phonons_scattering": 3, "tunnelling_percent_of_conductivity": null}, "ground_state": {"method": "r²SCAN", "program": "dft", "energy_above_hull_meV_per_atom": 71, "magnetic_order": "none"}, "notes_on_the_results": {"notes": ["The conductivity would be 4% higher without four-phonon scattering, and 1% lower in the relaxation-time approximation.", "Our own correction for the longest sound waves, which phono3py's mesh samples poorly, gives 13% of the conductivity.", "A separate calculation of its harmonic spectrum, by frozen waves, found no imaginary mode at its own wavevectors."]}, "run_times": {"this_property": ["Drawing of randomly displaced supercells: 2 s on 4 vCPUs (Intel Xeon).", "r²SCAN single point, 92 runs: from 7 s (80 atoms, 4 k-points) to 17 s (80 atoms, 2×2×2 k-mesh) on 16 vCPUs (AMD EPYC), summing to 16 min.", "r²SCAN single point, 54 runs: from 8 s (48 atoms, 4 k-points) to 25 s (64 atoms, 4 k-points) on 4 vCPUs (AMD EPYC), summing to 14 min.", "r²SCAN DFPT permittivity and Born charges with their ground state (16 atoms, 96 k-points, further k-points of its own for the field's response): 75 s on 4 vCPUs (AMD EPYC 9R45).", "phono3py and FourPhonon, phonon Boltzmann transport with three-phonon scattering and randomly sampled four-phonon processes, after a fit of force constants to given forces (16 atoms, 490 three-phonon q-points): 8.9 min on 16 vCPUs (Intel Xeon).", "Together these used 7.6 vCPU-hours."]}}